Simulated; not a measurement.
{"fragment": "SiH(CH3)3", "formula": "SiC3H10", "face": "Ni(111)", "about": "Part of a network of reactions for the thermal atomic layer deposition of Ni on itself. The slab was cut from the crystal at rev-vdW-DF2's lattice (a = 3.497 Å), and is 6.1 Å thick, with its lowest 50% of atoms held. It's a magnet in rev-vdW-DF2, with up to 0.7 μB on an atom, and the learned potentials that proposed its structures take no spin. In rev-vdW-DF2's tests of this slab with Cl, CO and an adatom, a finer k-mesh than the energies' moved an energy of adsorption by up to 0.01 eV (0.8%), a wider cell (where the site was the same) by 0.007 eV (0.4%), and more held layers by 0.01 eV (0.6%), where the percentages are of those energies' mean size. r²SCAN+rVV10 makes the clean slab a stronger magnet than rev-vdW-DF2 does (0.81 μB an atom against 0.65), and can stand apart on it: counted from CH₄ and H₂, it puts a C atom 0.48 eV higher, against at most 0.13 on the pure metals without spin.", "method": "Plane-wave PAW DFT. rev-vdW-DF2 made the structures and vibrations, from starts that learned potentials proposed, and r²SCAN+rVV10, optB88-vdW and RPBE are single points on those structures. optB88-vdW is close kin to rev-vdW-DF2, so their agreement shows little, and RPBE has no dispersion, so it binds large fragments too weakly. A star marks what is adsorbed. Each fragment is alone in its cell on a clean face, where a film that grows is crowded and rough. Energies are electronic, with no zero-point energy unless they say so. The slab is Ni64, with its lowest 32 atoms held, in a cell of 0.85 nm² by 25 Å, with a dipole correction. Its k-mesh is 2×2 shifted for structures and 3×3 shifted for energies, which are extrapolated from a Gaussian smearing of 0.2 eV. Each energy had a search for lower electronic states. rev-vdW-DF2's also tested for a magnet, and the other methods have spin only where it found one. Free molecules and solids were relaxed in rev-vdW-DF2 too, in cells and meshes of their own, and each method has one cutoff for them and the slab. Atoms count as bonded within 1.22 times the sum of their covalent radii plus 0.1 Å, and hollows of different stacking aren't told apart. Wavenumbers are with the slab held still, so by the reduced mass the stretch of a bond to one of its atoms is too low, by up to about half where that atom is much the lighter.", "search": "The learned potential PET-MAD relaxed 112 starts, which were made by bringing the free molecule down onto the face, so a form that lies behind a barrier isn't among them. It then tried 64 changes to the lowest. Another learned potential relaxed 144 more starts. DFT relaxed 5 of the proposed structures.", "known_errors": ["Against 9 binding energies of H, O and small molecules on Ru, Rh and Ir, derived from measurements, the mean absolute error was 0.33 eV (29% of the mean size) in rev-vdW-DF2, 0.49 (43%) in r²SCAN+rVV10, 0.33 (29%) in optB88-vdW and 0.29 (25%) in RPBE. In rev-vdW-DF2, all of them were too strong. RPBE's error is mostly that of NH₃ and two alkanes, which it binds too weakly or not at all. In rev-vdW-DF2, 7 differences between them of over 0.2 eV (0.61 on average) were 25% off, and 100% had the right sign. So rev-vdW-DF2 missed our pass mark (0.2 eV and 25%, with differences under 50% off and 85% right in sign). Trends between faces are barely tested. No measured case had a halogen, a precursor or a large ligand, or was on Mo or a compound.", "A random 75 early fragments were searched again, about three times as hard and from another seed. In rev-vdW-DF2 that found a state over 0.1 eV lower (3% of a mean formation energy) in 6 of them, by at most 0.8 eV. The larger ones among them had had about 50 to 65 starts on PET-MAD, where later ones have 112."], "first_starts_that_became_something_else_on_PET-MAD": {"Si(CH3)3* + H*": 40}, "adsorption_energy_eV": {"reaction": "SiH(CH3)3(g) → SiH(CH3)3*", "rev-vdW-DF2": -0.41, "r²SCAN+rVV10": -0.48, "optB88-vdW": -0.53, "RPBE": 0.27, "range": "0.80 eV, 189% of their mean size (0.12 eV without RPBE)", "signs": "differ, but only by RPBE's"}, "formation_energy_eV": {"reaction": "3 CH4(g) + SiH4(g) → SiH(CH3)3* + 3 H2(g)", "rev-vdW-DF2": 0.27, "r²SCAN+rVV10": 0.25, "optB88-vdW": 0.14, "RPBE": 1.25, "range": "1.11 eV, 232% of their mean size (0.13 eV without RPBE)", "signs": "agree"}, "desorption": {"about": "Whole, by detailed balance with an ideal gas, assuming that every collision sticks with no barrier, on 15 sites a nm². It may react sooner. The adsorbate's atoms vibrate harmonically on a rigid slab, with imaginary modes and those under 50 cm⁻¹ raised to that, which understates the entropy of what is loosely bound.", "°C": [200, 300, 400], "rev-vdW-DF2_zero_point_change_on_adsorbing_eV": -0.03, "free_energy_of_adsorption_at_10_Pa_eV": {"rev-vdW-DF2": [0.66, 0.88, 1.1], "r²SCAN+rVV10": [0.59, 0.81, 1.02], "optB88-vdW": [0.54, 0.76, 0.97]}, "log10_rate_constant_per_s": {"rev-vdW-DF2": [11.1, 11.7, 12.1], "r²SCAN+rVV10": [10.3, 11.0, 11.6], "optB88-vdW": [9.7, 10.6, 11.2], "range": [1.4, 1.1, 0.9]}, "unbound_at_this_structure_or_too_weakly_bound_for_a_rate_in": ["RPBE"]}, "in_rev-vdW-DF2": {"bonded": "no bond to the slab", "bonds_to_the_slab_Å": "none, and the nearest contact is 2.44 Å", "own_bonds_Å": {"C1–Si5": 1.88, "Si5–H6": 1.5, "Si5–C7": 1.88, "Si5–C11": 1.88}, "bader_charge_e": -0.03, "bader_charges_e": {"C1": -0.71, "Si5": 2.75, "C7": -0.71, "C11": -0.71}, "work_function_eV": {"clean": 5.33, "with_it": 5.18}, "moment_of_the_cell_μB": {"clean": 41.45, "with_it": 41.37}, "largest_move_of_a_slab_atom_Å": 0.01, "wavenumbers_cm-1": "28 36 46 59 64 66 131 150 151 199 200 226 588 589 608 659 691 692 818 818 826 867 868 1222 1223 1232 1369 1379 1379 1392 1392 1409 2114 2845 2846 2849 2971 2971 2971 3014 3015 3015", "structure_Å": "C1 0.00 0.00 3.53; H2 -0.01 0.01 2.42; H3 -0.92 -0.50 3.86; H4 -0.03 1.05 3.87; Si5 1.54 -0.89 4.14; H6 1.54 -0.89 5.64; C7 1.54 -2.67 3.53; H8 0.65 -3.22 3.86; H9 1.54 -2.68 2.42; H10 2.43 -3.22 3.86; C11 3.08 0.00 3.53; H12 4.00 -0.50 3.86; H13 3.11 1.05 3.87; H14 3.09 0.01 2.42"}, "run_times": ["a search for a fragment's poses with the learned potential PET-MAD (78 atoms): 753 s on 16 vCPUs (AMD EPYC).", "relaxations with a learned potential, and not DFT (78 atoms): 26 s on one shared H100.", "rev-vdW-DF2 relaxation of a slab, 6 runs (64 to 78 atoms): 78 to 1,000 s each on 16 vCPUs (AMD EPYC, Intel Xeon).", "rev-vdW-DF2 single point on a slab, with a search for lower electronic states, 3 runs (64 to 78 atoms): 123 to 518 s each on 16 vCPUs (AMD EPYC, Intel Xeon).", "r²SCAN+rVV10 single point on a slab, with a search for lower electronic states, 2 runs (64 to 78 atoms): 859 to 1,418 s each on 16 vCPUs (AMD EPYC, Intel Xeon).", "optB88-vdW single point on a slab, with a search for lower electronic states, 2 runs (64 to 78 atoms): 260 to 463 s each on 16 vCPUs (Intel Xeon).", "RPBE single point on a slab, with a search for lower electronic states, 2 runs (64 to 78 atoms): 187 to 233 s each on 16 vCPUs (Intel Xeon).", "rev-vdW-DF2 force constants of an adsorbate by finite differences in the DFT code, 3 runs (78 atoms): 721 to 983 s each on 16 vCPUs (AMD EPYC)."]}